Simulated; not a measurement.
{"fragment": "Al(CH3)2", "formula": "AlC2H6", "covered_by": "CH2CHCH2*, 3 in the cell, or 2.9 a nm²", "face": "IrAl(110)", "about": "Part of a network of reactions for the thermal atomic layer deposition of IrAl on itself. The slab was cut from the crystal at rev-vdW-DF2's lattice (a = 3.006 Å), and is 6.5 Å thick, with its lowest 50% of atoms held and Al and Ir outermost. In rev-vdW-DF2 it had the lowest surface energy, by only 1 to 3%, of 8 endings of 5 low-index faces that aren't polar, each in its smallest cell, at chemical potentials midway between those of the film's equilibria with its two neighbouring solids. In rev-vdW-DF2's tests of this slab with Cl, CO and an adatom, a finer k-mesh than the energies' moved an energy of adsorption by up to 0.04 eV (2.2%), a wider cell (where the site was the same) by 0.02 eV (1.0%), and more held layers by 0.08 eV (4.1%), where the percentages are of those energies' mean size.", "method": "Plane-wave PAW DFT in our DFT code. rev-vdW-DF2 made the structures and vibrations, from starts that learned potentials proposed, and r²SCAN+rVV10, optB88-vdW and RPBE are single points on those structures. optB88-vdW is close kin to rev-vdW-DF2, so their agreement shows little. RPBE has no dispersion, so it binds large fragments too weakly, to the slab and to each other. A star marks what is adsorbed. Energies are electronic, with no zero-point energy unless they say so. PET-MAD ran with D3 dispersion. The slab is Al32Ir32, with its lowest 32 atoms held, in a cell of 1.02 nm² by 25 Å, with a dipole correction. Its k-mesh is 2×2 shifted for structures and 3×3 for energies, which are extrapolated from a Gaussian smearing of 0.2 eV. Each energy had a search for lower electronic states. rev-vdW-DF2's also tested for a magnet, and the other methods have spin only where it found one. In a bond or a structure the slab's atoms are marked (s) and the layer's (l), and z is from the slab's highest atom under the layer alone. Atoms count as bonded within 1.22 times the sum of their covalent radii plus 0.1 Å, and hollows of different stacking aren't told apart. Wavenumbers are with the slab held still, so by the reduced mass the stretch of a bond to one of its atoms is too low, by up to about half where that atom is much the lighter. The layer is held still too, so the stretch of a heavy atom's bond to one of its light atoms can be several times too low. The layer's copies are spectators, and whatever the equation names is added to them. Every structure has that same count, which stay whole on the slab but are arranged anew, and its energy is taken against the layer alone, as its own search arranged it, which needn't be the lowest way. What is added can squeeze the spectators into the rest of a small cell, which can cost more than on a wide face at this coverage. Only a metal atom that is added, bare or in a complex, may bond to spectators, and not if one of its ligands is their like. Any other bond to one counts as another species, and so as another step. Whether such a layer would form, or last at a process's temperature, isn't tested here.", "the_layer_alone_in_rev-vdW-DF2": {"copies_by_their_bonds": {"C to 1 Ir (×3)": 3}}, "known_errors": ["Against 9 binding energies of H, O and small molecules on Ru, Rh and Ir, derived from measurements, the mean absolute error was 0.33 eV (29% of the mean size) in rev-vdW-DF2, 0.49 (43%) in r²SCAN+rVV10, 0.33 (29%) in optB88-vdW and 0.29 (25%) in RPBE. In rev-vdW-DF2, all of them were too strong. RPBE's error is mostly that of NH₃ and two alkanes, which it binds too weakly or not at all. In rev-vdW-DF2, 7 differences between them of over 0.2 eV (0.61 on average) were 25% off, and 100% had the right sign. So rev-vdW-DF2 missed our pass mark (0.2 eV and 25%, with differences under 50% off and 85% right in sign). Trends between faces are barely tested. No measured case had a halogen, a precursor or a large ligand, or was on Mo or a compound.", "In all 26 whole reactions that were checked against tabulated enthalpies (of metal halides, carbonyls and RuO₄), all four methods put the way from the gaseous precursor to the film too far uphill, by a mean 1.6 to 1.9 eV a molecule (47% to 57% of the mean size). Their spread doesn't show this error, and how it's shared among the steps is unknown.", "That check is of clean faces. Among spectators only two values were checked, water's binding among O on Ru and CO's barrier to burning among O on Rh (with 0.44 of a layer, against the measured 0.5), and the mean absolute error was 0.18 eV (20% of the mean size) in rev-vdW-DF2, 0.33 (37%) in r²SCAN+rVV10, 0.18 (21%) in optB88-vdW and 0.27 (30%) in RPBE. These are too few for a pass.", "A lower arrangement may exist. A fragment that is no step's reactant has seldom had such a start.", "Of 161 random states and tops on covered faces, a search twice as long from another seed found one lower by over 0.1 eV for 29 (18%), by 1.12 eV at most, and only a higher one for 25. It found one for 1 of the 2 that had none.", "In 14 random cases with no spin in the narrower cells, VASP's r²SCAN+rVV10 gave the saddles' heights over their two ends within 0.008 eV of this program's on average (1.0% of their mean size), and 0.04 eV at worst."], "search": "The learned potential PET-MAD relaxed 72 starts, and then 32 changes to the lowest. Some were set aside, as it broke up (1 start). Another learned potential relaxed the lowest again. DFT relaxed 5 of the proposed structures.", "reaction": "Al(solid) + 2 CH4(g) → Al(CH3)2* + H2(g)", "its_energy_eV": {"covered": {"rev-vdW-DF2": -0.46, "r²SCAN+rVV10": -0.59, "optB88-vdW": -0.64, "RPBE": 0.59, "range": "1.23 eV, 216% of their mean size (0.18 eV without RPBE)", "signs": "differ, but only by RPBE's"}, "clean": {"rev-vdW-DF2": -0.48, "r²SCAN+rVV10": -0.64, "optB88-vdW": -0.54, "RPBE": 0.26}}, "rise_from_the_clean_face_eV": {"rev-vdW-DF2": 0.02, "r²SCAN+rVV10": 0.05, "optB88-vdW": -0.11, "RPBE": 0.33, "range": "0.44 eV, 345% of their mean size (0.16 eV without RPBE)", "signs": "differ"}, "in_rev-vdW-DF2": {"bonded": "Al to 2 Al and 2 Ir", "bonded_on_the_clean_face": "Al to 2 Al and 2 Ir; C to 1 Ir", "bonds_to_the_slab_Å": {"Al1–Ir(s)": [2.62, 2.63], "Al1–Al(s)": [2.99, 2.99]}, "own_bonds_Å": {"Al1–C2": 2.0, "C2–H3": 1.11, "C2–H4": 1.11, "C2–H5": 1.1, "Al1–C6": 2.0, "C6–H7": 1.1, "C6–H8": 1.11, "C6–H9": 1.11}, "bader_charge_e": 0.59, "bader_charges_e": {"Al1": 2.11, "C2": -0.68, "H3": -0.02, "H4": -0.02, "H5": -0.04, "C6": -0.69, "H7": -0.04, "H8": -0.02, "H9": -0.02}, "work_function_eV": {"the_layer_alone": 3.97, "with_it": 4.28}, "wavenumbers_cm-1": "95 102 109 140 142 165 233 240 271 535 546 560 592 613 692 1152 1161 1389 1396 1398 1411 2897 2900 2954 2958 3003 3004", "to_the_nearest_spectators_Å": ["H5–H(l) 2.08", "H7–H(l) 2.09", "Al1–H(l) 3.56"], "structure_Å": "Al1 0.00 0.00 2.03; C2 -1.27 0.95 3.25; H3 -0.70 1.68 3.84; H4 -1.71 0.23 3.97; H5 -2.11 1.49 2.78; C6 1.29 -0.89 3.28; H7 2.09 -1.50 2.84; H8 1.77 -0.11 3.89; H9 0.73 -1.53 3.98; Al(s) -1.77 1.25 -0.03; Al(s) 1.77 -1.24 -0.03; Ir(s) 0.83 1.17 -0.16; Ir(s) -0.84 -1.18 -0.16; H(l) -1.90 3.54 2.51; H(l) 3.85 -0.43 2.47; H(l) -2.05 -2.86 2.55"}, "run_times": ["a search for a fragment's layers with the learned potential PET-MAD (144 atoms): 3,051 s on 16 vCPUs (AMD EPYC).", "anneals by molecular dynamics, and relaxations with a learned potential, and not DFT (88 atoms): 95 s on one shared H100.", "relaxations with a learned potential, and not DFT, 2 runs (88 to 97 atoms): 2 to 3 s each on one shared H100.", "rev-vdW-DF2 relaxation of a slab in our DFT code, 10 runs (88 to 97 atoms): 69 to 129 s each on 16 vCPUs (AMD EPYC, Intel Xeon).", "rev-vdW-DF2 single point on a slab in our DFT code, with a search for lower electronic states, 3 runs (88 to 97 atoms): 20 to 283 s each on 16 vCPUs (AMD EPYC).", "a search for a fragment's poses with the learned potential PET-MAD (73 atoms): 284 s on 16 vCPUs (AMD EPYC).", "a search for a fragment's poses among spectators with the learned potential PET-MAD (97 atoms): 419 s on 16 vCPUs (Intel Xeon).", "r²SCAN+rVV10 single point on a slab in our DFT code, with a search for lower electronic states, 2 runs (88 to 97 atoms): 162 to 202 s each on 16 vCPUs (AMD EPYC, Intel Xeon).", "optB88-vdW single point on a slab in our DFT code, with a search for lower electronic states, 2 runs (88 to 97 atoms): 61 to 82 s each on 16 vCPUs (AMD EPYC, Intel Xeon).", "RPBE single point on a slab in our DFT code, with a search for lower electronic states, 2 runs (88 to 97 atoms): 39 to 45 s each on 16 vCPUs (AMD EPYC, Intel Xeon).", "rev-vdW-DF2 force constants of an adsorbate by finite differences in our DFT code, 2 runs (97 atoms): 273 to 330 s each on 16 vCPUs (AMD EPYC)."]}